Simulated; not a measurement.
{"conductor": "Co (hcp)", "space_group": "P6_3/mmc (194)", "shape": "a free-standing wire along [0001]", "atoms_in_the_bare_cut's_repeat": "Co22", "nominal_diameter_nm_at_PBEsol's_lattice": 0.85, "series": ["The wires of Co (hcp) along [0001]", "Conductors' bare wires of about 0.8 nm in diameter"], "about": "The ballistic conductance counts the channels that are open along the current, with the atoms at rest. It's the most that this perfect periodic structure could pass, with ideal contacts, and isn't a resistivity: a real line conducts far less once it's longer than a mean free path, and roughness can scatter its surface's states most.", "method": "Plane-wave PAW DFT in VASP, in PBEsol, r²SCAN and RPBE, at 450 eV, with the datasets Co, about 11 Å of vacuum and no dipole correction. The structure is PBEsol's, and in r²SCAN and RPBE it's scaled evenly to that method's own bulk volume, without being relaxed again. The self-consistent run, which gives the work function, has a Gaussian smearing of 0.06 eV, and k-points that span 60 Å or more. In its fixed potential we took the bands and their slopes at 48 k-points in PBEsol, on a mesh that is 3 times as fine near the Fermi level. Our own script then continued each level linearly across its cell of that mesh, found the chemical potential at 300 K, and averaged the number of open channels over the electrons' energies. The bulk's values are calculated likewise, along the same direction. The nominal diameter and cross-section are those of a cylinder that holds the conductor's atoms at the bulk's mean volume for an atom. The excess energy is at 0 K, over as much of the bulk crystal as its atoms make. 1 fΩ m² is 10⁻¹⁵ Ω m², and one quantum is 77.5 µS.", "structure_found_by": "Of the round cuts of about this diameter through the crystal, we took the one that breaks the fewest bonds for its girth, by a count of bonds and not by DFT. It keeps PBEsol's bulk lattice along its axis, in the shortest repeat. PBEsol relaxed all its atoms, both as cut and from a shaken start with no symmetry. The shaken one ended no lower, to within 7 meV, so PBEsol then relaxed the other. Longer repeats and other packings weren't searched, so it needn't be the lowest form, and a real wire might reconstruct or break up. PBEsol's relaxation has 0.1 eV of smearing, and k-points that span 40 Å or more. With those it also tried a start with parallel moments and one with mixed signs. As in the bulk, it was relaxed with moments, and the lowest state was kept. The other methods start from its moments. Each method's final run also started from larger moments, whose state is taken, with no further relaxation, if it's over 3 meV lower. PBEsol was also searched again with its final run's settings, from parallel and mixed moments, and the lowest settled state is taken if it's over 3 meV lower, in that method alone and with no further relaxation. Another magnetic order may be lower still.", "tests": "Our sums gave free electrons' exact conductance within 1% in one, two and three dimensions, but they can miscount at a node or a small gap, usually upwards, unless the mesh there is very fine. Several metals' bulk conductances are within about 1% of those that a second code, our DFT code, gave by another method, and CoSi's and CuAl2's within 3%. A finer mesh moved most tested bulks' by at most about 1%. In six wires, of Cu, Ru, Mo, NiAl, CoSi and NbAs, a cutoff of 600 eV, 5 Å more vacuum or denser k-points in the self-consistent run moved r²SCAN's conductance by at most 1.3%, its excess energy by 0.2% and its work function by 0.09 eV (2%). Two other settings matter more. ", "lab_check": "The conductance hasn't been checked against measurements. The work functions missed our check, on 24 clean faces of ten elements, in films of 1.5 nm or more, against Derry, Kern and Worth's recommended values (as arXiv:1902.07811 quotes them). On average r²SCAN's were 0.28 eV (5.9%) off, PBEsol's 0.20 eV (4.2%) and RPBE's 0.41 eV (8.7%), mostly too low, where our mark was 5%. Their changes between faces were 38 to 43% off, against a mark of 35%, though about 89% had the right sign.", "doubts": ["Some of these results are doubtful; see the notes after them."], "results": {"PBEsol": {"ballistic_conductance_along": {"[0001]": {"in_quanta_of_2e2_over_h": 7.95, "per_area_of_the_cross_section_per_fOhm_m2": 1.07, "the_bulk's_per_fOhm_m2": 1.39, "over_the_bulk's": 0.775, "quanta_with_the_chemical_potential_shifted_by_eV": {"-0.2": 7.74, "-0.1": 7.67, "+0.1": 7.28, "+0.2": 7.94}, "percent_in_the_up_spin": 49, "conductivity_over_the_bulk's_if_all_states_had_one_lifetime": 0.769}}, "density_of_states_at_the_chemical_potential_per_eV_and_atom_of_the_conductor": 1.25, "the_bulk's_density_of_states": 0.832, "work_function_eV": 4.47, "excess_energy_eV_per_atom": 0.932, "excess_energy_per_nominal_surface_J_m2": 3.09, "moments_in_the_atoms'_spheres_muB": {"least": 1.61, "most": 1.91, "sum": 38.94}}, "r²SCAN": {"lengths_scaled_by": 1.0093, "ballistic_conductance_along": {"[0001]": {"in_quanta_of_2e2_over_h": 7.5, "per_area_of_the_cross_section_per_fOhm_m2": 0.995, "the_bulk's_per_fOhm_m2": 1.37, "over_the_bulk's": 0.728, "quanta_with_the_chemical_potential_shifted_by_eV": {"-0.2": 7.39, "-0.1": 7.39, "+0.1": 7.93, "+0.2": 6.91}, "percent_in_the_up_spin": 65, "conductivity_over_the_bulk's_if_all_states_had_one_lifetime": 0.941}}, "density_of_states_at_the_chemical_potential_per_eV_and_atom_of_the_conductor": 0.831, "the_bulk's_density_of_states": 0.786, "work_function_eV": 4.48, "excess_energy_eV_per_atom": 0.814, "excess_energy_per_nominal_surface_J_m2": 2.65, "moments_in_the_atoms'_spheres_muB": {"least": 1.82, "most": 2.03, "sum": 42.56}}, "RPBE": {"lengths_scaled_by": 1.0247, "ballistic_conductance_along": {"[0001]": {"in_quanta_of_2e2_over_h": 7.02, "per_area_of_the_cross_section_per_fOhm_m2": 0.903, "the_bulk's_per_fOhm_m2": 1.34, "over_the_bulk's": 0.676, "quanta_with_the_chemical_potential_shifted_by_eV": {"-0.2": 8.66, "-0.1": 6.55, "+0.1": 7.82, "+0.2": 8.27}, "percent_in_the_up_spin": 44, "conductivity_over_the_bulk's_if_all_states_had_one_lifetime": 0.648}}, "density_of_states_at_the_chemical_potential_per_eV_and_atom_of_the_conductor": 1.24, "the_bulk's_density_of_states": 0.903, "work_function_eV": 4.19, "excess_energy_eV_per_atom": 0.726, "excess_energy_per_nominal_surface_J_m2": 2.29, "moments_in_the_atoms'_spheres_muB": {"least": 1.7, "most": 1.94, "sum": 40.24}}}, "agreement_on_the_conductance_per_area": {"[0001]": {"range_across_methods_as_percent_of_their_mean": 17, "it_is": "below the bulk's in every method"}}, "inside_the_wire": {"about": "In PBEsol. The shares of the conductance along [0001] weigh each state by its projections on the atoms' spheres, which favour d orbitals.", "a_bond_joins_atoms_of_the_ideal_cut_within_A": 2.92, "percent_of_the_bulk's_bonds_lost": 27, "mean_change_in_a_bond's_length_percent": -1.6, "widest_distance_across_between_nuclei_A": 7.3, "percent_of_atoms_that_lost_a_bond": 82, "percent_of_the_conductance_on_those": 82}, "structure_in_PBEsol": {"repeat_A": [[3.9624, 0.0, 0.0]], "currents'_directions": {"[0001]": [1.0, 0.0, 0.0]}, "atoms_A": [["Co", 0.991, 3.691, 8.635], ["Co", 2.972, 4.927, 9.348], ["Co", 2.972, 3.698, 7.222], ["Co", 0.991, 6.147, 8.636], ["Co", 0.991, 4.942, 6.492], ["Co", 2.972, 6.157, 7.193], ["Co", 0.991, 4.915, 10.772], ["Co", 2.972, 2.463, 9.357], ["Co", 0.991, 2.44, 6.518], ["Co", 2.972, 7.385, 9.373], ["Co", 2.972, 4.877, 5.167], ["Co", 0.991, 7.336, 6.587], ["Co", 0.991, 2.56, 10.702], ["Co", 2.972, 3.701, 11.361], ["Co", 0.991, 1.331, 8.598], ["Co", 2.972, 6.138, 11.373], ["Co", 2.972, 1.327, 7.301], ["Co", 0.991, 7.263, 10.729], ["Co", 2.972, 2.56, 5.182], ["Co", 0.991, 8.482, 8.601], ["Co", 0.991, 3.695, 4.548], ["Co", 2.972, 8.464, 7.302]], "their_moments_muB": [1.65, 1.65, 1.65, 1.65, 1.61, 1.61, 1.7, 1.7, 1.73, 1.73, 1.88, 1.88, 1.81, 1.81, 1.82, 1.82, 1.82, 1.82, 1.83, 1.83, 1.9, 1.9]}, "notes_on_the_results": {"doubts": ["In PBEsol a start from larger moments didn't settle or gave no result."]}, "run_times": ["PBEsol relaxation of a bulk crystal, in VASP, 2 runs (2 atoms): 19 to 57 s each on 16 vCPUs (AMD EPYC).", "PBEsol bands of a bulk crystal, in VASP (2 atoms): 169 s on 16 vCPUs (AMD EPYC).", "r²SCAN relaxation of a bulk crystal, in VASP, 2 runs (2 atoms): 47 to 175 s each on 16 vCPUs (AMD EPYC).", "r²SCAN bands of a bulk crystal, in VASP (2 atoms): 511 s on 16 vCPUs (AMD EPYC).", "RPBE relaxation of a bulk crystal, in VASP, 2 runs (2 atoms): 31 to 58 s each on 16 vCPUs (AMD EPYC).", "RPBE bands of a bulk crystal, in VASP (2 atoms): 154 s on 16 vCPUs (AMD EPYC).", "PBEsol relaxation of a wire, in VASP, 3 runs (22 atoms): 445 to 773 s each on 32 vCPUs (AMD EPYC, Intel Xeon).", "PBEsol single point of a wire, in VASP, 5 runs (22 atoms): 265 to 12,039 s each on 32 vCPUs (AMD EPYC, Intel Xeon).", "PBEsol bands of a wire, in VASP (22 atoms): 868 s on 32 vCPUs (AMD EPYC).", "PBEsol single point of a bulk crystal, in VASP (2 atoms): 43 s on 16 vCPUs (AMD EPYC).", "r²SCAN bands of a wire, in VASP (22 atoms): 3,800 s on 32 vCPUs (Intel Xeon).", "r²SCAN single point of a wire, in VASP (22 atoms): 1,280 s on 32 vCPUs (AMD EPYC).", "r²SCAN single point of a bulk crystal, in VASP (2 atoms): 73 s on 16 vCPUs (AMD EPYC).", "RPBE bands of a wire, in VASP (22 atoms): 1,408 s on 32 vCPUs (AMD EPYC).", "RPBE single point of a wire, in VASP (22 atoms): 590 s on 32 vCPUs (Intel Xeon).", "RPBE single point of a bulk crystal, in VASP (2 atoms): 38 s on 16 vCPUs (Intel Xeon)."]}